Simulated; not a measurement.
{"formula": "Rb4InI5", "space_group": "I4", "property": "Bader charges", "method": {"name": "r²SCAN+rVV10, with Bader's analysis of the density", "program": "our DFT code", "known_error": "In our tests on over 100 crystals, our DFT code's and VASP's mean charges of an element differed by 0.01 e in the median, and by about 0.3 e at most, in perchlorates, where our DFT code's match a calculation with all the electrons."}, "notes": ["A Bader charge is not an oxidation state: in a salt it's usually smaller, and in an alloy it also counts how the atoms share the space.", "Our own script averages the atoms' charges, and gives any maximum of the density on a bond between two like atoms of a non-metal or metalloid to those atoms.", "The values leave out spin–orbit coupling.", "The remaining notes are on the crystal's structure and ground state.", "The gap of a halide in r²SCAN+rVV10 is typically 25 to 35% too narrow, by our tests."], "values": {"mean_charges_e": {"Rb": 0.82, "In": 0.63, "I": -0.78}, "mean_basin_volumes_Å3": {"Rb": 30.5, "In": 35.5, "I": 61.5}}, "structure": {"cell": {"a": 11.413, "c": 7.242}, "sites": [["Rb", "8c", 0.0978, 0.2989, 0], ["In", "2a", 0, 0, 0.5091], ["I", "2a", 0, 0, 0.0536], ["I", "8c", 0.0972, 0.293, 0.4999]], "relaxed_in": "r²SCAN+rVV10", "starting_structure": "a calculated one from the Alexandria database"}, "ground_state": {"method": "r²SCAN+rVV10", "program": "our DFT code", "energy_above_hull_meV_per_atom": 18, "magnetic_order": "none"}, "run_times": {"this_property": ["Our DFT code, r²SCAN+rVV10 single point with Bader charges (10 atoms, 96 k-points): 92 s on 4 vCPUs (Intel Xeon)."]}}